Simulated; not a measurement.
{"formula": "RhSi4P4", "space_group": "P1", "property": "optical response and colour of a metal", "method": {"name": "r²SCAN", "program": "dft", "known_error": "In our tests on 21 metals, its reflectance near 633 nm missed the measured one by 4 percentage points in the median, but by 19 to 28 in copper, TiN and AuAl₂, and in an earlier test by 38 in VN."}, "notes": ["The spectrum is that of independent particles, without local fields or spin–orbit coupling. The free electrons' damping isn't calculated, but taken as 0.1 eV. The transitions between bands are smeared by 0.1 eV, and their lifetimes, which would smooth peaks and dips, are left out.", "A reflectance is a flat surface's at normal incidence, and the colour is that of its mirror reflection in daylight. They and ε are means over polarisations. The film is free-standing and has that mean ε, and the sunlight is AM1.5G. The sphere is far smaller than the wavelength, and a value for a range is a mean over photon energy. The dip is the lowest clear local minimum from 390 to 750 nm, and its place is only rough.", "The lowest plasmon is taken as the first energy at which ε₁ rises through zero with an ε₂ under 2, or under 5 if that zero is sharp."], "structure": {"cell": {"a": 4.974, "b": 5.701, "c": 6.215, "alpha": 84.54, "beta": 67.32, "gamma": 70.11}, "sites": [["Rh", "1a", 0, 0, 0], ["Si", "1a", 0.2357, 0.351, 0.4362], ["Si", "1a", 0.3571, 0.595, 0.8888], ["Si", "1a", 0.6753, 0.7741, 0.231], ["Si", "1a", 0.8463, 0.9741, 0.6923], ["P", "1a", 0.1665, 0.024, 0.3222], ["P", "1a", 0.3442, 0.236, 0.7605], ["P", "1a", 0.6202, 0.4199, 0.1263], ["P", "1a", 0.767, 0.6496, 0.5706]], "relaxed_in": "r²SCAN", "starting_structure": "a calculated one from the Alexandria database"}, "values": {"unscreened_plasma_energy_of_free_electrons_eV": 3.03, "least_unscreened_plasma_energy_over_polarisations_eV": 2.43, "polarisation_of_plasmon_and_onset": "in the direction in which the crystal conducts best", "lowest_plasmon_eV": null, "interband_onset_eV": null, "reflectance_percent": {"450 nm": 42, "550 nm": 32, "633 nm": 25, "650 nm": 24}, "permittivity_at_633_nm": {"ε1": 8.9, "ε2": 2.4}, "dip_in_reflectance": {"wavelength_nm": 700, "reflectance_percent": 24}, "interband_ε2": {"0.5 eV": 39, "0.75 eV": 15, "1 eV": 9.7, "1.25 eV": 6.7, "1.5 eV": 4.4, "2 eV": 2.2, "3 eV": 13, "5 eV": 17}, "colour_CIELAB": {"L*": 63, "a*": -3, "b*": -13, "C*": 13}, "sunlight_absorbed_by_an_opaque_piece_percent": 61, "daylight_through_a_10_nm_film_percent": 58, "width_of_hyperbolic_range_eV": 0.0, "absorption_of_a_small_sphere_in_water_um2_per_um3": {"400 to 700 nm": 4.2, "700 to 1350 nm": 11}, "mean_interband_ε2_from_800_to_2500_nm": 12}, "ground_state": {"method": "r²SCAN", "program": "dft", "energy_above_hull_meV_per_atom": 77, "magnetic_order": "none"}, "notes_on_the_results": {"notes": ["The free electrons' plasma energy is 3.03 eV (3.6 at 28° from c, 3.0 at 46° from b and 2.4 at 51° from b). The plasmon is given for light polarised in the direction in which the crystal conducts best. That polarisation's ε₁ first rises through zero at 1.60 eV, but with an ε₂ of 4.5 that is too damped to count as a plasmon. With such a loss a zero counts only if its width is under a fifth of its energy, and this one's width is 0.57 eV. That polarisation has no plasmon up to 19 eV.", "Up to 8 eV, the mean ε₂ of the transitions between bands has a local peak of 18 at 4.2 eV. For light polarised in the direction in which the crystal conducts best, the ε₂ of the transitions between bands is already over 1 at 0.3 eV, the lowest energy that is looked at, so no onset is given.", "At 633 nm, by axis, ε is 4.9 + 2.3i at 21° from c, 9.6 + 2.4i at 48° from b and 12 + 2.7i at 48° from b. Depending on the polarisation, the reflectance runs from 17 to 32%, a contrast of 15 points.", "Between 0.5 and 5 eV, a small sphere of it in water absorbs with its most prominent peak at 1.47 eV, where its cross-section for each volume is 14 μm² per μm³ and ε is −2.4 + 5.7i for the polarisation that absorbs most. By 5 eV that cross-section has risen further, to 30. The sphere's plasmon needs ε₁ near −3.5 and a small ε₂.", "From 0.91 eV to 1.61 eV, ε₁ is negative for one polarisation and positive for another, and that is the widest of several such stretches. But to count as hyperbolic it has to be larger in size than ε₂ in both, and no such range is 0.05 eV wide. Within that stretch it comes nearest at 1.18 eV, where ε is −8.7 + 11i at 22° from c and 5.3 + 6.5i at 37° from b."]}, "run_times": {"this_property": ["r²SCAN single point with independent-particle optics (9 atoms, 441 k-points, 79 bands, k·p interpolation between the k-points): 40 s on 16 vCPUs (AMD EPYC)."]}}